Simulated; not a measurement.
{"formula": "Sr3Ni2O6", "space_group": "R-3c", "property": "phonon spectrum", "method": {"name": "harmonic phonons by finite displacements in r²SCAN+U", "program": "The DFT code for the forces and phonopy 4.13 for the interpolation, with our own scripts for the force constants and sums", "known_error": "In our tests of r²SCAN on magnetic insulators, mostly with a U, the highest optical frequency at Γ, without any longitudinal shift, was typically 1% from the measured one and at worst 35% (17 crystals), and the entropy, which lacks the spins' part, up to 22% too low (4)."}, "notes": ["The force constants are from frozen waves at 4 distinct wavevectors, on a superlattice that is at least 13 Å across.", "The LO–TO splitting is from Born charges and ε∞ found by perturbation theory with PBEsol+U, on the crystal as relaxed in PBEsol+U, with a U of 6.2 eV on Ni, so the longitudinal modes and the highest frequency are less sure than the rest.", "The optical frequencies at Γ are without the shift of the longitudinal modes.", "The sums over the modes are given whether or not the crystal survives to each temperature, and leave out anharmonicity, thermal expansion and the spins' part.", "An instability between the calculated wavevectors could be missed, as could a weak one to a uniform strain.", "The Debye temperature is that of a Debye spectrum with the same mean frequency, and can lie far from the usual one, which rests on the sound waves.", "The dispersion's lines are in the reciprocal axes of the conventional cell, and run from Γ up to the wave that doubles the primitive cell. A point with * is interpolated, which is least sure for the lowest branches, and can make a real mode imaginary. At ζ = 0 the longitudinal modes have their shift for that direction.", "Wavevectors q are in the reciprocal axes of the conventional cell.", "The remaining notes are on the crystal's structure and ground state.", "In our tests on oxides of divalent Mn or Ni, the gap in r²SCAN with a U was mostly too narrow, by up to 1.8 eV.", "r²SCAN+U can choose the wrong magnetic order, or give one to a crystal that really has none."], "caution": "The crystal's structure or ground state is in some doubt; see the notes after the results.", "values": {"has_imaginary_modes": false, "highest_frequency_cm-1": 606, "optical_frequencies_at_gamma_cm-1": [116, 116, 124, 124, 126, 126, 130, 134, 134, 145, 169, 169, 172, 176, 176, 176, 177, 177, 209, 209, 212, 212, 230, 230, 233, 245, 255, 255, 256, 265, 266, 270, 270, 314, 344, 355, 355, 383, 383, 396, 410, 410, 419, 419, 432, 432, 446, 450, 450, 491, 507, 507, 509, 515, 515, 521, 528, 528, 543, 549, 549, 586, 599], "highest_longitudinal_frequency_at_gamma_cm-1": 605, "frequencies_at_zone_boundary_cm-1": {"q = (1/2, 0, 1/2)": [81, 81, 93, 93, 121, 121, 127, 127, 133, 133, 140, 140, 153, 153, 157, 157, 162, 162, 178, 178, 191, 191, 197, 197, 222, 222, 237, 237, 250, 250, 261, 261, 264, 264, 300, 300, 331, 331, 367, 367, 372, 372, 412, 412, 415, 415, 430, 430, 437, 437, 453, 453, 493, 493, 509, 509, 515, 515, 533, 533, 537, 537, 591, 591, 594, 594], "q = (0, 1/2, 1)": [89, 92, 104, 107, 111, 116, 116, 119, 122, 133, 135, 149, 151, 153, 161, 163, 167, 169, 175, 183, 188, 190, 207, 221, 222, 225, 229, 234, 241, 253, 254, 258, 259, 272, 275, 294, 329, 338, 346, 360, 384, 391, 393, 406, 417, 420, 434, 439, 440, 444, 444, 458, 492, 495, 498, 501, 517, 526, 529, 534, 538, 551, 586, 590, 600, 605], "q = (0, 0, 3/2)": [110, 110, 113, 113, 113, 113, 133, 133, 133, 133, 143, 143, 143, 143, 152, 152, 174, 174, 177, 177, 177, 177, 212, 212, 225, 225, 225, 225, 244, 244, 265, 265, 265, 265, 272, 272, 337, 337, 372, 372, 372, 372, 412, 412, 412, 412, 431, 431, 439, 439, 439, 439, 496, 496, 498, 498, 498, 498, 567, 567, 576, 576, 576, 576, 592, 592]}, "dispersion_cm-1": {"(ζ, 0, 0)": {"ζ = 0": [0, 0, 0, 116, 116, 124, 124, 126, 126, 130, 134, 134, 145, 169, 169, 172, 176, 176, 177, 177, 180, 209, 209, 212, 217, 230, 233, 245, 255, 255, 256, 265, 266, 270, 270, 302, 314, 344, 355, 355, 383, 385, 396, 410, 410, 419, 420, 432, 432, 446, 450, 457, 491, 507, 507, 509, 515, 521, 528, 528, 528, 543, 549, 586, 599, 605], "ζ = 3/4*": [83, 95, 98, 100, 110, 115, 125, 126, 128, 133, 135, 147, 151, 160, 161, 162, 164, 173, 176, 180, 187, 189, 206, 216, 221, 224, 230, 235, 241, 248, 253, 257, 262, 275, 280, 290, 332, 339, 350, 356, 386, 389, 401, 405, 417, 418, 428, 437, 440, 443, 449, 458, 491, 493, 496, 500, 507, 514, 535, 537, 550, 565, 585, 587, 597, 600], "ζ = 3/2": [89, 92, 104, 107, 111, 116, 116, 119, 122, 133, 135, 149, 151, 153, 161, 163, 167, 169, 175, 183, 188, 190, 207, 221, 222, 225, 229, 234, 241, 253, 254, 258, 259, 272, 275, 294, 329, 338, 346, 360, 384, 391, 393, 406, 417, 420, 434, 439, 440, 444, 444, 458, 492, 495, 498, 501, 517, 526, 529, 534, 538, 551, 586, 590, 600, 605]}, "(ζ, ζ, 0)": {"ζ = 0": [0, 0, 0, 116, 116, 124, 124, 126, 126, 130, 134, 134, 145, 169, 169, 172, 176, 176, 177, 177, 180, 209, 209, 212, 217, 230, 233, 245, 255, 255, 256, 265, 266, 270, 270, 302, 314, 344, 355, 355, 383, 385, 396, 410, 410, 419, 420, 432, 432, 446, 450, 457, 491, 507, 507, 509, 515, 521, 528, 528, 528, 543, 549, 586, 599, 605], "ζ = 1/3*": [67, 81, 103, 110, 115, 117, 120, 124, 130, 133, 135, 142, 147, 149, 156, 162, 170, 176, 177, 184, 189, 192, 194, 214, 221, 227, 232, 238, 245, 255, 256, 260, 268, 274, 274, 291, 332, 334, 348, 359, 384, 392, 395, 405, 413, 418, 429, 431, 442, 447, 447, 457, 493, 494, 502, 502, 511, 525, 530, 532, 541, 546, 581, 586, 600, 606], "ζ = 1/2": [89, 92, 104, 107, 111, 116, 116, 119, 122, 133, 135, 149, 151, 153, 161, 163, 167, 169, 175, 183, 188, 190, 207, 221, 222, 225, 229, 234, 241, 253, 254, 258, 259, 272, 275, 294, 329, 338, 346, 360, 384, 391, 393, 406, 417, 420, 434, 439, 440, 444, 444, 458, 492, 495, 498, 501, 517, 526, 529, 534, 538, 551, 586, 590, 600, 605]}, "(0, 0, ζ)": {"ζ = 0": [0, 0, 0, 116, 116, 124, 124, 126, 126, 131, 134, 134, 145, 169, 169, 172, 176, 176, 177, 177, 177, 209, 209, 212, 212, 230, 230, 233, 245, 255, 255, 265, 266, 270, 270, 313, 344, 344, 355, 355, 383, 383, 396, 410, 410, 419, 419, 432, 432, 450, 450, 450, 491, 507, 507, 515, 515, 521, 528, 528, 543, 549, 549, 586, 592, 599], "ζ = 3/4*": [70, 70, 103, 103, 107, 125, 125, 126, 129, 129, 133, 136, 159, 160, 160, 160, 174, 174, 179, 179, 190, 190, 193, 219, 223, 223, 234, 234, 238, 242, 242, 253, 267, 283, 283, 303, 327, 343, 356, 356, 378, 378, 410, 410, 423, 423, 434, 434, 435, 448, 448, 450, 494, 494, 496, 497, 513, 513, 534, 535, 535, 578, 578, 589, 593, 597], "ζ = 3/2": [110, 110, 113, 113, 113, 113, 133, 133, 133, 133, 143, 143, 143, 143, 152, 152, 174, 174, 177, 177, 177, 177, 212, 212, 225, 225, 225, 225, 244, 244, 265, 265, 265, 265, 272, 272, 337, 337, 372, 372, 372, 372, 412, 412, 412, 412, 431, 431, 439, 439, 439, 439, 496, 496, 498, 498, 498, 498, 567, 567, 576, 576, 576, 576, 592, 592]}}, "density_of_states": {"bin_width_cm-1": 40, "percent_of_modes": [0, 1, 7, 14, 11, 8, 10, 2, 5, 5, 10, 5, 8, 6, 6, 1]}, "mean_frequency_cm-1": 311, "mean_frequency_by_element_cm-1": {"Sr": 154, "Ni": 268, "O": 403}, "debye_temperature_of_the_mean_frequency_K": 596, "widest_gap_cm-1": 29, "branch_groups": [{"branches": 52, "range_cm-1": [0, 459], "kinetic_energy_percent": {"O": 47, "Sr": 34, "Ni": 19}}, {"branches": 14, "range_cm-1": [488, 606], "kinetic_energy_percent": {"O": 84, "Ni": 15}}], "zero_point_energy_meV_per_atom": 57.8, "vibrational_free_energy_meV_per_atom": {"50 K": 58, "100 K": 56, "200 K": 46, "298 K": 28, "600 K": -65, "1000 K": -244}, "vibrational_entropy_J_per_K_mol_atoms": {"50 K": 1.1, "100 K": 5.0, "200 K": 13.8, "298 K": 21.2, "600 K": 36.7, "1000 K": 49.0}, "isochoric_heat_capacity_J_per_K_mol_atoms": {"50 K": 3.0, "100 K": 8.8, "200 K": 16.6, "298 K": 20.2, "600 K": 23.6, "1000 K": 24.4}, "isochoric_specific_heat_at_298_K_J_per_g_K": 0.468, "mean_on_site_force_constant_N_per_m": {"Sr": 138, "Ni": 329, "O": 168}, "rms_displacement_along_one_axis_at_298_K_Å": {"Sr": 0.072, "Ni": 0.067, "O": 0.076}, "rms_displacement_along_one_axis_at_0_K_Å": {"Sr": 0.037, "Ni": 0.038, "O": 0.055}, "rms_displacement_by_axis_at_298_K_Å": {"Sr": {"c": 0.074, "perpendicular to c": 0.071}, "Ni": {"c": 0.062, "perpendicular to c": 0.069}, "O": {"c": 0.075, "perpendicular to c": 0.077}}}, "structure": {"cell": {"a": 9.486, "c": 10.777}, "sites": [["Sr", "18e", 0.3662, 0, 0.25], ["Ni", "6a", 0, 0, 0.25], ["Ni", "6b", 0, 0, 0], ["O", "36f", 0.0251, 0.1691, 0.3917]], "relaxed_in": "r²SCAN+U (U = 2.4 eV on Ni)", "starting_structure": "a guess, made by putting other elements into another crystal's structure, and relaxing or resizing it with learned potentials"}, "ground_state": {"method": "r²SCAN+U", "program": "dft", "energy_above_hull_meV_per_atom": 0, "magnetic_order": "ferromagnetic", "kind_of_order_is_decided_in_this_method": false}, "notes_on_the_results": {"notes": ["The zone's boundary is listed only where a wave doubles the cell. The softest mode there has 66% of its kinetic energy on Sr, 20% on Ni and 14% on O, and moves the atoms mostly perpendicular to c.", "The forces are those of its calculated ferromagnetic order at 0 K.", "The remaining notes are on the crystal's structure and ground state.", "The magnetic order is undecided, since the lowest states are too close to rank with confidence.", "The gap depends on the order: in r²SCAN+U and on the same k-points, another state, with opposed spins and no net moment, has a gap that is 0.06 eV wider."]}, "run_times": {"this_property": ["r²SCAN+U single point, 57 runs (spin-polarised): from 18 s (22 atoms, 128 k-points) to 4.4 min (44 atoms, 64 k-points) on 16 vCPUs, summing to 1.8 h.", "PBEsol+U single point, 9 runs (22 atoms, spin-polarised): from 8 s (3×3×3 k-mesh, light settings) to 51 s (54 k-points) on 4 vCPUs (AMD EPYC), summing to 3.7 min.", "PBEsol+U search for the lowest filling of the orbitals, 2 runs (22 atoms, 3×3×3 k-mesh, spin-polarised, light settings): 11 to 51 s each on 4 vCPUs (AMD EPYC).", "PBEsol+U relaxation (22 atoms, 54 k-points, spin-polarised, 6 steps): 16 s on 16 vCPUs (AMD EPYC).", "PBEsol+U single point with band energies, 3 runs (22 atoms, 128 k-points, spin-polarised): from 11 s (bands at 12 k-points) to 16 s (bands at 40 k-points) on 16 vCPUs (AMD EPYC), summing to 41 s.", "PBEsol+U DFPT permittivity and Born charges with their ground state (22 atoms, 54 k-points, further k-points of its own for the field's response, spin-polarised): 84 s on 16 vCPUs (AMD EPYC).", "phonopy, phonon spectrum and thermal properties from given force constants (22 atoms): 4 s on 4 vCPUs (AMD EPYC).", "phonopy, phonon density of states from given force constants (22 atoms): 3 s on 4 vCPUs (AMD EPYC).", "phonopy, phonon dispersion from given force constants (22 atoms): 3 s on 4 vCPUs (AMD EPYC).", "Together these used 30 vCPU-hours."]}}